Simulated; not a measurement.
{"material": "ScRe₂ on Si(001)", "family": "metallic compounds on silicon and germanium", "design": {"semiconductor": "Si", "face": "(001)", "contact": "ScRe2"}, "name": "ScRe₂ on Si(001)", "semiconductor": "Si", "semiconductor_face": "(001)", "contact": "ScRe2", "contact_structure": "relaxed from COD 1522214", "contact_space_group": "P6_3/mmc", "spin": "none, so any magnetic order is left out", "terminating_element": null, "segregated_element": null, "method": "Periodic cells of alternating semiconductor and contact, each with two interfaces and its own orientation of the contact, which takes the strain. The learned potential PET-MAD chose each cell's endings and arrangement. Our DFT code then relaxed all but the semiconductor's middle in r²SCAN (PAW, 480 eV). A barrier joins r²SCAN's Fermi level to the bulk's HSE06 band edges through the electrostatic potential in that middle, with spin–orbit coupling in the valence edge. It and the interface energy are means of the cell's two interfaces. The interface energy is against the bulk semiconductor and the strained contact, whose strain energy is the learned potential's, at the chemical potentials given, which are in the middle of any range that is left free, and against the pure element for any added atoms. That with no reservoir has each cell at the potentials that favour it least, of those that the two crystals allow. A relaxation has settled once its forces are under 0.12 eV/Å and the next step promises under 0.03 eV, or once they are under 0.35 eV/Å and two steps have gained under 0.03 eV.", "check_against_measurements": {"summary": "This method failed its comparison with measurements on such contacts. Against published barriers of 12 compound contacts on Si and Ge, half of them sputtered nitrides and most with one reading, it was 0.30 eV off (root mean square). The difference between two contacts was 0.36 eV off, which is worse than the 0.26 eV of predicting none, and had the right sign in only 7 of 18 pairs that differ by 0.2 eV or more. Three of the nitrides, including the worst miss, had an amorphous layer at the interface, which the calculation lacks, but it fails without them too. SiGe and interface energies are unchecked. So these values are this method's, and aren't known to be a real contact's.", "properties": {}}, "notes": ["every interface is clean and at 0 K; the search lets the outer 3 to 4 Å of each crystal mix, which for a reactive metal can take up most or all of the contact, as that may be only 11 Å thick", "the search is short and can miss the lowest arrangement, and the barriers have no image lowering or band bending", "the k-mesh is shifted to leave out the zone's centre, so states at a band's very edge aren't sampled; a negative barrier means that the Fermi level lies in the band, and its size is rough", "VASP supplied the band edges' small steps from the k-mesh to the true extrema, and the spin–orbit shift"], "caution": "Some of these results are doubtful; see the notes after them.", "electron_barrier_eV": 0.32, "hole_barrier_eV": 0.8, "hse06_band_gap_eV": 1.12, "interface_energy_J_per_m2": 0.16, "interface_energy_with_no_reservoir_J_per_m2": 0.57, "values_are": "means over the cells", "cells_without_a_result": 0, "barrier_standard_error_eV": 0.1, "barrier_standard_error_is": "from the 0.14 eV by which such a contact's cells usually scatter", "chemical_potentials_against_the_elements_eV": {"Si": 0.0, "Sc": -0.59, "Re": -0.3}, "cells": [{"contact_face": "(10-10)", "contact_strains_percent": [3.3, -4.8], "area_angstrom2": 88.8, "formula": "Re37Sc27Si109", "electron_barrier_eV": 0.27, "hole_barrier_eV": 0.85, "interface_energy_J_per_m2": -0.01, "rough_electron_barriers_at_the_semiconductors_upper_and_lower_faces_from_the_field_in_its_middle_eV": [0.2, 0.34], "depth_of_the_deepest_atom_whose_bonding_differs_from_the_bulks_angstrom": 4.0, "k_mesh": [6, 2, 1], "largest_force_eV_per_angstrom": 0.052, "relaxation_settled": true, "thickest_mixed_layer_angstrom": 2.7, "contact_atoms": 64, "contact_atoms_over_3.6_angstrom_from_the_semiconductors": 34, "structure_from_the_learned_potential": {"lattice_angstrom": [[3.846, 3.846, 0.0], [-11.539, 11.539, 0.0], [-1.863, 5.62, 35.917]], "species": ["Re", "Re", "Re", "Re", "Re", "Re", "Re", "Re", "Sc", "Sc", "Sc", "Sc", "Re", "Re", "Si", "Sc", "Re", "Sc", "Sc", "Sc", "Si", "Si", "Si", "Si", "Si", "Si", "Sc", "Si", "Si", "Si", "Si", "Si", "Si", "Si", "Si", "Si", "Si", "Si", "Si", "Si", "Si", "Si", "Si", "Si", "Si", "Si", "Si", "Si", "Si", "Si", "Si", "Si", "Si", "Si", "Si", "Si", "Si", "Si", "Si", "Si", "Si", "Si", "Si", "Si", "Si", "Si", "Si", "Si", "Si", "Si", "Si", "Si", "Si", "Si", "Si", "Si", "Si", "Si", "Si", "Si", "Si", "Si", "Si", "Si", "Si", "Si", "Si", "Si", "Si", "Si", "Si", "Si", "Si", "Si", "Si", "Si", "Si", "Si", "Si", "Si", "Si", "Si", "Si", "Si", "Si", "Si", "Si", "Si", "Si", "Si", "Si", "Si", "Si", "Si", "Si", "Si", "Sc", "Si", "Si", "Sc", "Si", "Si", "Si", "Si", "Si", "Si", "Si", "Si", "Si", "Re", "Re", "Si", "Si", "Sc", "Re", "Re", "Sc", "Sc", "Sc", "Re", "Re", "Sc", "Sc", "Sc", "Sc", "Re", "Re", "Re", "Re", "Re", "Re", "Re", "Re", "Re", "Re", "Re", "Re", "Sc", "Sc", "Sc", "Sc", "Re", "Re", "Re", "Re", "Sc", "Sc", "Sc", "Sc", "Re", "Re", "Re", "Re"], "cartesian_positions_angstrom": [[-3.432, 3.543, -15.705], [-6.297, 6.411, -15.659], [-0.506, 0.705, -15.61], [-9.132, 9.321, -15.588], [-2.045, 7.814, -15.002], [-3.878, 5.987, -14.979], [-7.696, 13.672, -14.826], [-9.559, 11.802, -14.789], [1.028, 2.984, -14.255], [-1.192, 5.082, -14.286], [-6.857, 10.886, -14.181], [-4.704, 8.641, -14.205], [-2.004, 2.174, -14.106], [-7.714, 7.849, -14.028], [-2.819, 6.826, -12.891], [-0.075, 7.718, -12.734], [-8.611, 12.85, -12.632], [-0.181, 0.426, -12.608], [-2.194, 9.848, -12.565], [-9.396, 9.722, -12.501], [0.806, 4.96, -12.192], [-6.588, 8.799, -12.092], [-4.944, 10.727, -12.07], [1.249, 2.63, -11.527], [-7.195, 11.461, -11.331], [-4.285, 7.839, -11.323], [-1.342, 3.397, -11.314], [-3.947, 5.609, -10.449], [-7.834, 13.87, -10.388], [0.03, 6.089, -10.262], [-3.938, 9.758, -10.088], [-7.565, 9.595, -10.037], [-0.012, 1.306, -9.981], [-1.984, 5.769, -9.019], [-5.84, 13.467, -8.982], [-5.737, 5.773, -8.889], [-9.587, 13.454, -8.804], [1.866, 5.789, -8.794], [-5.739, 9.617, -8.637], [-1.955, 7.669, -7.56], [-9.555, 11.498, -7.502], [-1.92, 3.901, -7.513], [-5.785, 11.617, -7.465], [1.884, 3.839, -7.457], [-5.738, 7.634, -7.426], [-7.693, 7.702, -6.118], [-7.685, 11.538, -6.098], [-3.866, 3.849, -6.163], [-3.815, 7.677, -6.108], [-11.521, 11.539, -6.148], [-0.027, 3.858, -6.108], [-7.693, 9.616, -4.76], [-7.693, 13.462, -4.76], [-3.846, 5.77, -4.76], [-3.846, 9.616, -4.76], [0.0, 1.923, -4.76], [0.0, 5.77, -4.76], [-5.77, 5.77, -3.4], [-5.77, 9.616, -3.4], [-1.923, 1.923, -3.4], [-1.923, 5.77, -3.4], [-9.616, 9.616, -3.4], [-9.616, 13.462, -3.4], [-5.77, 7.693, -2.04], [-5.77, 11.539, -2.04], [-1.923, 3.846, -2.04], [-1.923, 7.693, -2.04], [-9.616, 11.539, -2.04], [1.923, 3.846, -2.04], [-3.846, 3.846, -0.68], [-3.846, 7.693, -0.68], [-11.539, 11.539, -0.68], [0.0, 3.846, -0.68], [-7.693, 7.693, -0.68], [-7.693, 11.539, -0.68], [-3.846, 5.77, 0.68], [-3.846, 9.616, 0.68], [0.0, 1.923, 0.68], [0.0, 5.77, 0.68], [-7.693, 9.616, 0.68], [-7.693, 13.462, 0.68], [-1.923, 1.923, 2.04], [-1.923, 5.77, 2.04], [-9.616, 9.616, 2.04], [-9.616, 13.462, 2.04], [-5.77, 5.77, 2.04], [-5.77, 9.616, 2.04], [-1.923, 3.846, 3.4], [-1.923, 7.693, 3.4], [-9.616, 11.539, 3.4], [1.923, 3.846, 3.4], [-5.77, 7.693, 3.4], [-5.77, 11.539, 3.4], [-11.539, 11.539, 4.76], [0.0, 3.846, 4.76], [-7.693, 7.693, 4.76], [-7.693, 11.539, 4.76], [-3.846, 3.846, 4.76], [-3.846, 7.693, 4.76], [-0.033, 1.872, 6.087], [-0.031, 5.767, 6.234], [-7.703, 9.619, 6.167], [-7.665, 13.479, 6.101], [-3.799, 5.797, 6.06], [-3.856, 9.62, 6.084], [-5.738, 5.879, 7.305], [-9.613, 13.315, 7.343], [-5.721, 9.706, 7.515], [-9.651, 9.691, 7.568], [1.973, 5.622, 7.582], [-2.04, 5.836, 7.62], [-1.592, 7.902, 8.713], [1.477, 3.577, 8.691], [-5.742, 7.691, 8.79], [-9.44, 11.642, 8.965], [-5.896, 11.635, 8.979], [-0.046, 5.762, 9.632], [-0.843, 2.818, 9.534], [-3.14, 4.754, 9.562], [-7.616, 9.614, 9.576], [-3.913, 10.746, 9.872], [0.543, 1.018, 10.464], [-4.517, 6.579, 10.458], [-2.8, 8.758, 10.516], [2.783, 3.071, 10.555], [-8.048, 12.133, 11.121], [-5.352, 9.202, 11.397], [-2.16, 6.184, 11.484], [0.441, 3.568, 11.63], [-1.972, 3.762, 11.529], [-5.658, 11.622, 11.557], [0.146, 5.889, 12.256], [-7.659, 9.711, 12.165], [-10.431, 10.441, 12.471], [-9.662, 13.411, 12.502], [-3.765, 7.72, 12.49], [-4.582, 4.698, 12.627], [-6.807, 6.924, 12.58], [-1.115, 1.157, 12.706], [-4.836, 12.508, 14.06], [-2.794, 2.982, 14.244], [-7.802, 11.736, 14.08], [-5.597, 9.544, 14.13], [-1.996, 5.936, 14.239], [0.16, 3.763, 14.305], [-10.48, 12.581, 14.821], [-4.7, 6.833, 14.842], [-2.895, 8.639, 14.847], [-8.667, 14.403, 14.872], [-10.099, 10.139, 15.581], [-4.292, 4.401, 15.662], [-1.377, 1.464, 15.689], [-7.171, 7.235, 15.577], [-1.816, 3.963, 16.554], [-7.648, 9.696, 16.393], [0.005, 5.792, 16.569], [-5.814, 11.527, 16.381], [0.887, 3.051, 17.238], [-4.914, 8.822, 17.132], [-8.506, 12.406, 17.157], [-2.721, 6.667, 17.211], [-11.497, 11.573, 17.231], [-5.736, 5.824, 17.197], [-0.898, 4.879, 18.741], [-6.734, 10.595, 18.582], [-1.743, 1.843, 18.762], [-7.569, 7.594, 18.632], [-3.925, 4.032, 18.748], [-9.736, 9.76, 18.664], [-10.574, 12.483, 19.444], [-4.838, 6.748, 19.391], [-8.581, 14.482, 19.451], [-2.83, 8.745, 19.401]]}, "structure_relaxed_in_r2scan": {"lattice_angstrom": [[3.846, 3.846, 0.0], [-11.539, 11.539, 0.0], [-1.854, 5.605, 35.964]], "species": ["Re", "Re", "Re", "Re", "Re", "Re", "Re", "Re", "Sc", "Sc", "Sc", "Sc", "Re", "Re", "Si", "Sc", "Re", "Sc", "Sc", "Sc", "Si", "Si", "Si", "Si", "Si", "Si", "Sc", "Si", "Si", "Si", "Si", "Si", "Si", "Si", "Si", "Si", "Si", "Si", "Si", "Si", "Si", "Si", "Si", "Si", "Si", "Si", "Si", "Si", "Si", "Si", "Si", "Si", "Si", "Si", "Si", "Si", "Si", "Si", "Si", "Si", "Si", "Si", "Si", "Si", "Si", "Si", "Si", "Si", "Si", "Si", "Si", "Si", "Si", "Si", "Si", "Si", "Si", "Si", "Si", "Si", "Si", "Si", "Si", "Si", "Si", "Si", "Si", "Si", "Si", "Si", "Si", "Si", "Si", "Si", "Si", "Si", "Si", "Si", "Si", "Si", "Si", "Si", "Si", "Si", "Si", "Si", "Si", "Si", "Si", "Si", "Si", "Si", "Si", "Si", "Si", "Si", "Sc", "Si", "Si", "Sc", "Si", "Si", "Si", "Si", "Si", "Si", "Si", "Si", "Si", "Re", "Re", "Si", "Si", "Sc", "Re", "Re", "Sc", "Sc", "Sc", "Re", "Re", "Sc", "Sc", "Sc", "Sc", "Re", "Re", "Re", "Re", "Re", "Re", "Re", "Re", "Re", "Re", "Re", "Re", "Sc", "Sc", "Sc", "Sc", "Re", "Re", "Re", "Re", "Sc", "Sc", "Sc", "Sc", "Re", "Re", "Re", "Re"], "cartesian_positions_angstrom": [[-3.416, 3.553, -15.711], [-6.322, 6.453, -15.672], [-0.498, 0.75, -15.632], [-9.13, 9.349, -15.616], [-2.032, 7.83, -14.961], [-3.877, 5.994, -14.946], [-7.728, 13.692, -14.871], [-9.574, 11.822, -14.838], [1.019, 3.018, -14.268], [-1.185, 5.094, -14.303], [-6.876, 10.904, -14.196], [-4.716, 8.673, -14.217], [-1.996, 2.176, -14.057], [-7.727, 7.859, -13.992], [-2.833, 6.806, -12.848], [-0.069, 7.702, -12.754], [-8.621, 12.871, -12.662], [-0.18, 0.397, -12.624], [-2.156, 9.883, -12.645], [-9.45, 9.743, -12.557], [0.818, 4.952, -12.157], [-6.608, 8.834, -12.088], [-4.964, 10.762, -12.038], [1.239, 2.622, -11.554], [-7.232, 11.482, -11.316], [-4.285, 7.868, -11.335], [-1.336, 3.434, -11.274], [-3.908, 5.625, -10.485], [-7.822, 13.833, -10.397], [0.034, 6.094, -10.264], [-3.934, 9.78, -10.088], [-7.555, 9.59, -10.034], [-0.001, 1.31, -9.985], [-1.98, 5.778, -9.014], [-5.833, 13.444, -8.978], [-5.715, 5.767, -8.909], [-9.57, 13.442, -8.795], [1.869, 5.781, -8.786], [-5.729, 9.613, -8.618], [-1.956, 7.672, -7.558], [-9.565, 11.487, -7.5], [-1.919, 3.899, -7.513], [-5.783, 11.607, -7.449], [1.885, 3.828, -7.453], [-5.734, 7.621, -7.433], [-7.686, 7.7, -6.116], [-7.69, 11.533, -6.094], [-3.866, 3.85, -6.164], [-3.817, 7.679, -6.107], [-11.526, 11.536, -6.146], [-0.026, 3.859, -6.105], [-7.693, 9.616, -4.76], [-7.693, 13.462, -4.76], [-3.846, 5.77, -4.76], [-3.846, 9.616, -4.76], [0.0, 1.923, -4.76], [0.0, 5.77, -4.76], [-5.77, 5.77, -3.4], [-5.77, 9.616, -3.4], [-1.923, 1.923, -3.4], [-1.923, 5.77, -3.4], [-9.616, 9.616, -3.4], [-9.616, 13.462, -3.4], [-5.77, 7.693, -2.04], [-5.77, 11.539, -2.04], [-1.923, 3.846, -2.04], [-1.923, 7.693, -2.04], [-9.616, 11.539, -2.04], [1.923, 3.846, -2.04], [-3.846, 3.846, -0.68], [-3.846, 7.693, -0.68], [-11.539, 11.539, -0.68], [0.0, 3.846, -0.68], [-7.693, 7.693, -0.68], [-7.693, 11.539, -0.68], [-3.846, 5.77, 0.68], [-3.846, 9.616, 0.68], [0.0, 1.923, 0.68], [0.0, 5.77, 0.68], [-7.693, 9.616, 0.68], [-7.693, 13.462, 0.68], [-1.923, 1.923, 2.04], [-1.923, 5.77, 2.04], [-9.616, 9.616, 2.04], [-9.616, 13.462, 2.04], [-5.77, 5.77, 2.04], [-5.77, 9.616, 2.04], [-1.923, 3.846, 3.4], [-1.923, 7.693, 3.4], [-9.616, 11.539, 3.4], [1.923, 3.846, 3.4], [-5.77, 7.693, 3.4], [-5.77, 11.539, 3.4], [-11.539, 11.539, 4.76], [0.0, 3.846, 4.76], [-7.693, 7.693, 4.76], [-7.693, 11.539, 4.76], [-3.846, 3.846, 4.76], [-3.846, 7.693, 4.76], [-0.038, 1.869, 6.081], [-0.04, 5.768, 6.238], [-7.659, 9.625, 6.184], [-7.667, 13.48, 6.093], [-3.8, 5.8, 6.063], [-3.854, 9.614, 6.087], [-5.738, 5.868, 7.301], [-9.617, 13.312, 7.336], [-5.676, 9.74, 7.57], [-9.649, 9.699, 7.548], [1.979, 5.594, 7.578], [-2.056, 5.841, 7.63], [-1.605, 7.903, 8.74], [1.432, 3.562, 8.678], [-5.771, 7.683, 8.792], [-9.396, 11.646, 8.964], [-6.026, 11.7, 9.035], [-0.085, 5.699, 9.657], [-0.895, 2.796, 9.551], [-3.168, 4.737, 9.618], [-7.613, 9.606, 9.567], [-3.957, 10.748, 9.864], [0.552, 0.998, 10.464], [-4.55, 6.57, 10.461], [-2.803, 8.806, 10.525], [2.696, 3.157, 10.574], [-8.072, 11.982, 11.254], [-5.387, 9.202, 11.4], [-2.153, 6.185, 11.474], [0.438, 3.591, 11.658], [-1.972, 3.746, 11.576], [-5.66, 11.62, 11.564], [0.121, 5.889, 12.264], [-7.672, 9.703, 12.161], [-10.476, 10.438, 12.562], [-9.675, 13.386, 12.491], [-3.772, 7.724, 12.481], [-4.618, 4.722, 12.671], [-6.796, 6.924, 12.624], [-1.106, 1.129, 12.737], [-4.827, 12.505, 14.047], [-2.773, 3.015, 14.192], [-7.813, 11.7, 14.169], [-5.608, 9.543, 14.182], [-1.984, 5.954, 14.272], [0.166, 3.778, 14.331], [-10.473, 12.607, 14.871], [-4.692, 6.848, 14.873], [-2.895, 8.645, 14.879], [-8.686, 14.408, 14.899], [-10.098, 10.134, 15.62], [-4.286, 4.412, 15.688], [-1.376, 1.484, 15.713], [-7.173, 7.247, 15.618], [-1.841, 3.943, 16.547], [-7.633, 9.702, 16.441], [0.027, 5.809, 16.561], [-5.778, 11.546, 16.411], [0.893, 3.061, 17.282], [-4.912, 8.827, 17.188], [-8.507, 12.411, 17.205], [-2.706, 6.68, 17.257], [-11.484, 11.587, 17.289], [-5.733, 5.839, 17.274], [-0.901, 4.874, 18.732], [-6.734, 10.601, 18.653], [-1.745, 1.865, 18.784], [-7.565, 7.603, 18.664], [-3.904, 4.04, 18.761], [-9.726, 9.762, 18.694], [-10.569, 12.516, 19.492], [-4.796, 6.76, 19.453], [-8.592, 14.484, 19.493], [-2.832, 8.737, 19.46]]}}, {"contact_face": "(0001)", "contact_strains_percent": [3.3, -0.6], "area_angstrom2": 74.0, "formula": "Re38Sc25Si84", "electron_barrier_eV": 0.38, "hole_barrier_eV": 0.74, "interface_energy_J_per_m2": 0.32, "rough_electron_barriers_at_the_semiconductors_upper_and_lower_faces_from_the_field_in_its_middle_eV": [0.29, 0.46], "depth_of_the_deepest_atom_whose_bonding_differs_from_the_bulks_angstrom": 4.1, "k_mesh": [6, 2, 1], "largest_force_eV_per_angstrom": 0.093, "relaxation_settled": true, "thickest_mixed_layer_angstrom": 2.6, "contact_atoms": 63, "contact_atoms_over_3.6_angstrom_from_the_semiconductors": 42, "structure_from_the_learned_potential": {"lattice_angstrom": [[3.846, 3.846, 0.0], [-11.539, 7.693, 0.0], [-2.112, -1.857, 37.118]], "species": ["Re", "Re", "Re", "Re", "Re", "Re", "Re", "Re", "Re", "Sc", "Sc", "Sc", "Re", "Re", "Re", "Sc", "Sc", "Sc", "Si", "Si", "Si", "Si", "Si", "Si", "Si", "Si", "Si", "Si", "Si", "Si", "Si", "Si", "Si", "Si", "Si", "Si", "Si", "Si", "Si", "Si", "Si", "Si", "Si", "Si", "Si", "Si", "Si", "Si", "Si", "Si", "Si", "Si", "Si", "Si", "Si", "Si", "Si", "Si", "Si", "Si", "Si", "Si", "Si", "Si", "Si", "Si", "Si", "Si", "Si", "Si", "Si", "Si", "Si", "Si", "Si", "Si", "Si", "Si", "Si", "Si", "Si", "Si", "Si", "Si", "Si", "Si", "Si", "Si", "Si", "Si", "Si", "Si", "Si", "Si", "Si", "Si", "Si", "Sc", "Si", "Si", "Si", "Si", "Sc", "Sc", "Re", "Sc", "Re", "Si", "Sc", "Sc", "Sc", "Re", "Re", "Re", "Re", "Re", "Re", "Re", "Re", "Re", "Sc", "Sc", "Sc", "Re", "Re", "Re", "Sc", "Sc", "Sc", "Re", "Re", "Re", "Re", "Re", "Re", "Re", "Re", "Re", "Sc", "Sc", "Sc", "Re", "Re", "Re", "Sc", "Sc", "Sc"], "cartesian_positions_angstrom": [[2.593, 3.343, -13.388], [0.585, 1.339, -13.39], [-8.254, 8.316, -13.368], [-1.88, 1.983, -13.349], [-7.694, 5.847, -13.287], [-2.557, 4.64, -13.292], [-5.819, 7.727, -13.296], [-0.731, 6.463, -13.3], [-3.206, 7.086, -13.258], [-6.368, 10.286, -11.828], [0.046, 3.951, -11.804], [-5.161, 5.137, -11.758], [-9.348, 9.488, -11.345], [-2.926, 3.054, -11.224], [-4.323, 8.116, -11.034], [-0.856, 0.915, -10.73], [-7.302, 7.339, -10.62], [-2.133, 6.012, -10.501], [-9.991, 8.039, -9.522], [-7.828, 10.038, -9.496], [1.012, 2.775, -9.426], [-1.317, 3.483, -9.412], [-6.55, 4.689, -9.34], [-4.842, 6.428, -9.306], [0.577, 5.356, -9.348], [-4.11, 4.097, -9.379], [-5.555, 9.291, -9.13], [1.78, 4.043, -7.617], [-5.662, 7.621, -7.444], [-1.927, 7.131, -7.47], [-9.562, 7.336, -7.421], [-1.912, 4.537, -7.406], [3.802, 3.822, -6.2], [-3.791, 7.677, -6.076], [-7.637, 7.66, -6.138], [-0.021, 3.904, -6.104], [-3.842, 3.858, -6.164], [0.0, 1.923, -4.76], [-7.693, 5.77, -4.76], [-7.693, 9.616, -4.76], [0.0, 5.77, -4.76], [-3.846, 5.77, -4.76], [-5.77, 9.616, -3.4], [-1.923, 5.77, -3.4], [-5.77, 5.77, -3.4], [1.923, 1.923, -3.4], [-1.923, 1.923, -3.4], [-9.616, 7.693, -2.04], [-1.923, 7.693, -2.04], [-5.77, 7.693, -2.04], [1.923, 3.846, -2.04], [-1.923, 3.846, -2.04], [-3.846, 7.693, -0.68], [0.0, 3.846, -0.68], [-3.846, 3.846, -0.68], [-7.693, 7.693, -0.68], [3.846, 3.846, -0.68], [-7.693, 5.77, 0.68], [0.0, 5.77, 0.68], [-3.846, 5.77, 0.68], [-7.693, 9.616, 0.68], [0.0, 1.923, 0.68], [-1.923, 5.77, 2.04], [1.923, 1.923, 2.04], [-1.923, 1.923, 2.04], [-5.77, 5.77, 2.04], [-5.77, 9.616, 2.04], [-1.923, 7.693, 3.4], [1.923, 3.846, 3.4], [-1.923, 3.846, 3.4], [-5.77, 7.693, 3.4], [-9.616, 7.693, 3.4], [0.0, 3.846, 4.76], [-7.693, 7.693, 4.76], [3.846, 3.846, 4.76], [-3.846, 3.846, 4.76], [-3.846, 7.693, 4.76], [0.001, 5.778, 6.107], [-7.668, 9.607, 6.117], [0.002, 1.912, 6.106], [-3.864, 5.781, 6.131], [-7.708, 5.77, 6.156], [-9.597, 9.574, 7.43], [-1.928, 5.785, 7.458], [-1.928, 1.893, 7.454], [-5.78, 5.81, 7.526], [-5.779, 9.637, 7.55], [-1.915, 3.848, 8.769], [1.9, 3.775, 8.773], [-1.936, 7.69, 8.847], [-9.59, 7.736, 8.883], [-5.786, 7.737, 8.963], [-0.023, 3.706, 10.132], [-3.78, 3.795, 10.159], [-0.033, 0.06, 10.149], [-7.821, 7.615, 10.451], [-3.76, 7.743, 10.446], [-5.722, 5.833, 10.819], [-2.872, 5.715, 11.426], [0.342, 5.649, 11.422], [-8.073, 9.72, 11.405], [-0.948, 1.802, 11.438], [-5.354, 9.445, 12.496], [1.042, 3.043, 12.749], [-11.427, 7.72, 12.921], [-4.312, 4.062, 12.966], [-1.307, 5.093, 13.242], [-6.307, 6.269, 13.377], [-8.44, 8.438, 13.684], [-3.484, 7.11, 13.76], [-2.032, 2.087, 13.867], [-6.538, 10.383, 15.156], [0.561, 1.431, 15.206], [-7.948, 5.878, 15.233], [2.46, 3.335, 15.25], [-5.932, 7.89, 15.269], [-0.05, 3.882, 15.313], [-0.851, 6.512, 15.342], [-2.818, 4.548, 15.362], [-5.309, 5.193, 15.406], [-2.061, 2.029, 16.918], [-8.487, 8.454, 16.847], [-3.411, 7.166, 16.896], [-1.248, 5.033, 17.43], [-7.636, 11.446, 17.428], [-6.397, 6.336, 17.422], [-4.234, 4.163, 17.962], [0.92, 2.893, 17.906], [-5.528, 9.32, 17.9], [-1.672, 3.478, 19.548], [-8.084, 9.876, 19.518], [-6.817, 4.743, 19.541], [0.322, 5.467, 19.548], [-9.932, 8.033, 19.515], [-4.807, 6.75, 19.547], [-1.054, 1.015, 19.536], [-7.47, 7.415, 19.519], [-2.34, 6.13, 19.555], [-4.243, 4.183, 21.189], [0.904, 2.909, 21.137], [-5.502, 9.286, 21.154], [-1.248, 5.044, 21.683], [-7.635, 11.44, 21.636], [-6.371, 6.306, 21.623], [-2.107, 2.068, 22.169], [-8.495, 8.438, 22.157], [-3.389, 7.167, 22.208]]}, "structure_relaxed_in_r2scan": {"lattice_angstrom": [[3.846, 3.846, 0.0], [-11.539, 7.693, 0.0], [-2.054, -1.797, 37.119]], "species": ["Re", "Re", "Re", "Re", "Re", "Re", "Re", "Re", "Re", "Sc", "Sc", "Sc", "Re", "Re", "Re", "Sc", "Sc", "Sc", "Si", "Si", "Si", "Si", "Si", "Si", "Si", "Si", "Si", "Si", "Si", "Si", "Si", "Si", "Si", "Si", "Si", "Si", "Si", "Si", "Si", "Si", "Si", "Si", "Si", "Si", "Si", "Si", "Si", "Si", "Si", "Si", "Si", "Si", "Si", "Si", "Si", "Si", "Si", "Si", "Si", "Si", "Si", "Si", "Si", "Si", "Si", "Si", "Si", "Si", "Si", "Si", "Si", "Si", "Si", "Si", "Si", "Si", "Si", "Si", "Si", "Si", "Si", "Si", "Si", "Si", "Si", "Si", "Si", "Si", "Si", "Si", "Si", "Si", "Si", "Si", "Si", "Si", "Si", "Sc", "Si", "Si", "Si", "Si", "Sc", "Sc", "Re", "Sc", "Re", "Si", "Sc", "Sc", "Sc", "Re", "Re", "Re", "Re", "Re", "Re", "Re", "Re", "Re", "Sc", "Sc", "Sc", "Re", "Re", "Re", "Sc", "Sc", "Sc", "Re", "Re", "Re", "Re", "Re", "Re", "Re", "Re", "Re", "Sc", "Sc", "Sc", "Re", "Re", "Re", "Sc", "Sc", "Sc"], "cartesian_positions_angstrom": [[2.54, 3.256, -13.425], [0.534, 1.266, -13.435], [-8.348, 8.265, -13.425], [-1.926, 1.919, -13.377], [-7.74, 5.784, -13.354], [-2.607, 4.549, -13.352], [-5.862, 7.66, -13.364], [-0.735, 6.396, -13.334], [-3.246, 7.004, -13.33], [-6.433, 10.207, -11.91], [-0.01, 3.879, -11.877], [-5.218, 5.103, -11.858], [-9.409, 9.441, -11.307], [-3.06, 3.003, -11.123], [-4.399, 8.079, -11.075], [-0.898, 0.892, -10.817], [-7.385, 7.286, -10.775], [-2.208, 5.98, -10.739], [-10.057, 7.918, -9.553], [-7.905, 9.992, -9.47], [0.951, 2.75, -9.414], [-1.353, 3.476, -9.387], [-6.591, 4.653, -9.422], [-4.946, 6.43, -9.285], [0.522, 5.18, -9.368], [-4.222, 4.18, -9.426], [-5.674, 9.208, -9.2], [1.789, 3.974, -7.599], [-5.697, 7.669, -7.417], [-1.9, 7.071, -7.474], [-9.628, 7.345, -7.424], [-1.874, 4.52, -7.356], [3.783, 3.837, -6.192], [-3.78, 7.682, -6.097], [-7.681, 7.668, -6.143], [0.003, 3.883, -6.081], [-3.83, 3.851, -6.158], [0.0, 1.923, -4.76], [-7.693, 5.77, -4.76], [-7.693, 9.616, -4.76], [0.0, 5.77, -4.76], [-3.846, 5.77, -4.76], [-5.77, 9.616, -3.4], [-1.923, 5.77, -3.4], [-5.77, 5.77, -3.4], [1.923, 1.923, -3.4], [-1.923, 1.923, -3.4], [-9.616, 7.693, -2.04], [-1.923, 7.693, -2.04], [-5.77, 7.693, -2.04], [1.923, 3.846, -2.04], [-1.923, 3.846, -2.04], [-3.846, 7.693, -0.68], [0.0, 3.846, -0.68], [-3.846, 3.846, -0.68], [-7.693, 7.693, -0.68], [3.846, 3.846, -0.68], [-7.693, 5.77, 0.68], [0.0, 5.77, 0.68], [-3.846, 5.77, 0.68], [-7.693, 9.616, 0.68], [0.0, 1.923, 0.68], [-1.923, 5.77, 2.04], [1.923, 1.923, 2.04], [-1.923, 1.923, 2.04], [-5.77, 5.77, 2.04], [-5.77, 9.616, 2.04], [-1.923, 7.693, 3.4], [1.923, 3.846, 3.4], [-1.923, 3.846, 3.4], [-5.77, 7.693, 3.4], [-9.616, 7.693, 3.4], [0.0, 3.846, 4.76], [-7.693, 7.693, 4.76], [3.846, 3.846, 4.76], [-3.846, 3.846, 4.76], [-3.846, 7.693, 4.76], [0.017, 5.777, 6.105], [-7.67, 9.606, 6.117], [0.013, 1.915, 6.107], [-3.869, 5.779, 6.129], [-7.718, 5.77, 6.156], [-9.588, 9.587, 7.442], [-1.92, 5.784, 7.441], [-1.911, 1.888, 7.456], [-5.79, 5.828, 7.513], [-5.787, 9.66, 7.555], [-1.92, 3.844, 8.747], [1.912, 3.782, 8.786], [-1.971, 7.693, 8.82], [-9.586, 7.752, 8.896], [-5.82, 7.767, 8.955], [-0.033, 3.687, 10.115], [-3.801, 3.804, 10.118], [-0.015, 0.048, 10.187], [-7.849, 7.612, 10.497], [-3.77, 7.751, 10.465], [-5.721, 5.847, 10.752], [-2.935, 5.701, 11.385], [0.316, 5.648, 11.384], [-8.192, 9.722, 11.426], [-1.036, 1.781, 11.41], [-5.414, 9.396, 12.566], [0.93, 3.047, 12.757], [-11.551, 7.715, 12.971], [-4.366, 4.017, 12.911], [-1.378, 5.053, 13.168], [-6.315, 6.266, 13.322], [-8.508, 8.456, 13.744], [-3.476, 7.078, 13.754], [-2.087, 2.098, 13.865], [-6.569, 10.363, 15.166], [0.501, 1.459, 15.205], [-7.937, 5.878, 15.215], [2.38, 3.336, 15.224], [-5.933, 7.893, 15.225], [-0.121, 3.93, 15.309], [-0.849, 6.538, 15.343], [-2.814, 4.567, 15.342], [-5.293, 5.18, 15.348], [-2.088, 2.03, 16.902], [-8.514, 8.468, 16.824], [-3.412, 7.174, 16.886], [-1.263, 5.022, 17.421], [-7.655, 11.453, 17.338], [-6.406, 6.343, 17.385], [-4.261, 4.188, 17.98], [0.881, 2.899, 17.917], [-5.547, 9.336, 17.902], [-1.705, 3.504, 19.53], [-8.113, 9.922, 19.468], [-6.844, 4.789, 19.517], [0.274, 5.482, 19.533], [-9.984, 8.053, 19.464], [-4.863, 6.775, 19.519], [-1.09, 1.02, 19.49], [-7.507, 7.441, 19.485], [-2.374, 6.156, 19.542], [-4.259, 4.199, 21.126], [0.88, 2.907, 21.064], [-5.534, 9.314, 21.067], [-1.263, 5.05, 21.662], [-7.665, 11.449, 21.597], [-6.388, 6.317, 21.628], [-2.097, 2.065, 22.146], [-8.508, 8.436, 22.104], [-3.398, 7.174, 22.178]]}}], "notes_on_the_results": {"notes": ["in all of its cells the two crystals have mixed, so the interface isn't abrupt: the barrier there is that of the mixed layer found, and not of the contact's own crystal and face, and the interface energy includes the heat of that reaction, as far as this thin cell and short search let it go", "the search could add or remove atoms at the chemical potentials given, as if from a reservoir, and the interface energy includes what that gained; had the two crystals been their only source, with pure elements left over, the same cells would give 0.57 J/m², or less if those elements reacted in turn"]}, "run_times": ["structure search with the learned potential PET-MAD, 2 runs (147 to 173 atoms): 1,264 to 1,367 s each on 16 vCPUs (AMD EPYC).", "r²SCAN relaxation in our DFT code, 2 runs (147 to 173 atoms): 456 to 1,513 s each on 16 vCPUs (AMD EPYC, Intel Xeon).", "r²SCAN single point in our DFT code (173 atoms): 801 s on 16 vCPUs (AMD EPYC).", "r²SCAN single point in our DFT code (147 atoms): 143 s on 16 vCPUs (Intel Xeon)."]}